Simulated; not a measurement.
{"formula": "C16H36Ag2N8O8", "space_group": "P-1", "property": "Bader charges", "method": {"name": "r²SCAN+rVV10, with Bader's analysis of the density", "program": "our DFT code", "known_error": "In our tests on over 100 crystals, our DFT code's and VASP's mean charges of an element differed by 0.01 e in the median, and by about 0.3 e at most, in perchlorates, where our DFT code's match a calculation with all the electrons."}, "notes": ["Sites are numbered by element in the order of the structure's list, and are given only where an element's atoms differ by 0.05 e or more.", "A Bader charge is not an oxidation state: in a salt it's usually smaller, and in an alloy it also counts how the atoms share the space.", "Our own script averages the atoms' charges, and gives any maximum of the density on a bond between two like atoms of a non-metal or metalloid to those atoms.", "The remaining notes are on the crystal's structure and ground state.", "r²SCAN+rVV10 puts Cu's and Ag's filled d levels too high, so such a compound's gap is typically 0.6 to 1.1 eV too narrow, and can close."], "values": {"mean_charges_e": {"Ag": 0.61, "C": 0.67, "O": -1.27, "N": -1.06, "H": 0.18}, "charges_of_unlike_sites_e": {"C1": 1.69, "C2": 0.0, "C3": 0.62, "C4": 0.62, "C5": 0.6, "C6": 0.61, "C7": 0.62, "C8": 0.63, "H1": 0.06, "H2": 0.08, "H3": 0.04, "H4": 0.05, "H5": 0.09, "H6": 0.04, "H7": 0.06, "H8": 0.59, "H9": 0.63, "H10": 0.62, "H11": 0.07, "H12": 0.06, "H13": 0.06, "H14": 0.05, "H15": 0.08, "H16": 0.63, "H17": 0.06, "H18": 0.06}, "mean_basin_volumes_Å3": {"Ag": 19.9, "C": 6.7, "O": 17.6, "N": 10.2, "H": 5.2}}, "structure": {"cell": {"a": 6.529, "b": 9.091, "c": 9.974, "alpha": 74.03, "beta": 79.48, "gamma": 86.37}, "sites": [["Ag", "2i", 0.133, 0.0617, 0.3706], ["C", "2i", 0.0436, 0.7186, 0.445], ["C", "2i", 0.0645, 0.5546, 0.436], ["C", "2i", 0.1184, 0.9295, 0.8692], ["C", "2i", 0.1544, 0.6945, 0.8005], ["C", "2i", 0.273, 0.7108, 1.0091], ["C", "2i", 0.3637, 0.9089, 0.6637], ["C", "2i", 0.4817, 0.9238, 0.8737], ["C", "2i", 0.4814, 0.3113, 0.1953], ["O", "2i", 0.1355, 0.2324, 0.5137], ["O", "2i", 0.206, 0.7986, 0.4108], ["O", "2i", 0.2317, 0.3297, 0.9061], ["O", "2i", 0.4157, 0.3336, 0.6416], ["N", "2i", 0.1543, 0.863, 0.7457], ["N", "2i", 0.2773, 0.8781, 0.958], ["N", "2i", 0.3142, 0.6392, 0.8896], ["N", "2i", 0.472, 0.1427, 0.2494], ["H", "2i", 0.0019, 0.6595, 0.8639], ["H", "2i", 0.0344, 0.1063, 0.0688], ["H", "2i", 0.0091, 0.5521, 0.3392], ["H", "2i", 0.1215, 0.0542, 0.8287], ["H", "2i", 0.1189, 0.6762, 0.0697], ["H", "2i", 0.1852, 0.6445, 0.7106], ["H", "2i", 0.2283, 0.5202, 0.4249], ["H", "2i", 0.2675, 0.4316, 0.9097], ["H", "2i", 0.2997, 0.3243, 0.8108], ["H", "2i", 0.3281, 0.3019, 0.585], ["H", "2i", 0.3652, 0.0333, 0.6254], ["H", "2i", 0.3936, 0.6723, 0.0742], ["H", "2i", 0.3923, 0.8583, 0.5745], ["H", "2i", 0.3626, 0.3499, 0.1287], ["H", "2i", 0.399, 0.1168, 0.0606], ["H", "2i", 0.446, 0.7131, 0.3779], ["H", "2i", 0.4507, 0.3609, 0.2854], ["H", "2i", 0.4872, 0.0484, 0.8334]], "relaxed_in": "r²SCAN+rVV10", "starting_structure": "a measured one from the Crystallography Open Database"}, "ground_state": {"method": "r²SCAN+rVV10", "program": "our DFT code", "energy_above_hull_meV_per_atom": 182, "magnetic_order": "none"}, "notes_on_the_results": {"notes": ["The remaining notes are on the crystal's structure and ground state.", "Its volume ends 8% smaller than in the measured structure from which it began. The calculation leaves out thermal and zero-point expansion."]}, "run_times": {"this_property": ["Our DFT code, r²SCAN+rVV10 single point with Bader charges (70 atoms, 80 k-points): 40 s on 16 vCPUs (AMD EPYC)."]}}